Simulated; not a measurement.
{"material": "amorphous AlN", "defect": "Te in place of Al", "method": "These results are calculated by density functional theory, in the hybrid HSE06 unless a key names another functional. The film is modelled by 6 periodic cells, with no surface, which were chosen from 12 for a low energy and a wide gap. First the learned potential PET-MAD-S 1.6 quenched them from the melt at about 100 K/ps, with springs to keep hot anions from pairing. r²SCAN then aged each by keeping whichever of over 100 local disturbances lowered it, and r²SCAN+rVV10 relaxed it to zero stress. Plain r²SCAN then relaxed its atoms once more. Each site is a random Al atom of a cell. The film only relaxes about the defect, and isn't melted or annealed with it, so an impurity that was there during growth may be bonded otherwise. Our plane-wave PAW DFT code relaxed each charge at fixed volume and spin, first in r²SCAN (500 eV) from distorted starts and from the neighbouring charges' structures, and then in HSE06 (450 eV) from the best of those, at the k-point (¼, ¼, ¼), with Γ too for the band edges. Spin–orbit coupling and zero-point motion are left out. Charged cells have Kumagai and Oba's correction, and vertical levels that of Gake et al., both in our own code, with the film's dielectric constants from perturbation theory in r²SCAN, at Γ in one to three of its cells.", "known_error": "In our tests, mostly on vacancies, H and main-group guests in oxides and nitrides, a site's thermodynamic level in HSE06 moved by 0.05 eV in VASP at the same structures (root mean square), by 0.2 in a cell four times as large, and by 0.2 with 60% more starts, which moved a mean of six sites by 0.1. Most hardly moved, and a few by 1 eV or more. Those starts moved HSE06's vertical levels by 0.4 eV, and formation energies in both HSE06 and r²SCAN by 0.2, apart from two sites in Si₃N₄. Where we compared them, HSE06's gaps of such cells lay from about 1.5 eV under measured ones (SiO₂ and AlN) to about 1 over (Nb₂O₅), so whether a level near an edge is in a real film's gap isn't settled.", "check_against_measurements": "We found no measured level of an identified defect in an amorphous nitride. In HSE06, eleven vertical levels in amorphous oxides were 0.9 eV from measured absorption, photoemission and detrapping energies (root mean square), which misses our bar of 0.6, though an absorption also has the attraction that these leave out. The error in a change was 1.2 eV, against 2.1 for predicting none. HSE06's thermodynamic levels in two silicate glasses failed against redox potentials in melts: under 80% of pairs were in order, and changes were worse than predicting none. A melt compensates each charge and these cells don't, and the errors follow the defect's charge, by about 1 eV for each unit.", "definitions": "A level is the Fermi level at which two relaxed charges are equal in energy, whatever barrier lies between them. A vertical level keeps the atoms of its first charge, and has no attraction between electron and hole. Each method's edges are its own highest filled and lowest empty levels of the same cell with nothing added. They can be tail states, and they and the film's own traps can lie on the miscoordinated atoms that a fast quench leaves. U is the level at which a charge gains an electron less that at which it loses one. It is given only at sites where every carrier is on or beside the defect, and the spin on the Te changes in both steps with no bond between anions made or broken, so its mean needn't be the difference of the mean levels. A carrier counts as spread if under about half of it lies in a sphere of 15 atoms' volume. So small a cell can't hold a shallow, hydrogen-like state. A state with no unpaired electron is spin-restricted. Each method has its own state of each charge, which is the lowest that it found, except that one with a spread carrier has to be 0.7 eV lower to count, and one with a carrier trapped elsewhere 0.5 eV. Charges that weren't tried can be lower, as the film itself can trap further carriers. A bond is any contact within 0.45 Å of the covalent radii's sum that no third atom bridges at over 80°. Formation energies have the Fermi level at the method's own valence edge, and exchange atoms with trigonal Te and fcc Al. They leave out what the glass itself gained, where undoing the defect shows a gain. If the Te held all the change, its formal valence would be the charge plus 3. An atom's spin or share is that in its Voronoi cell.", "charges_tried": ["+3", "+2", "+1", "0"], "site": "1 of 6", "place_angstrom": [7.05, 6.81, 0.55], "bonds_of_the_Al_that_was_there_in_r2scan": "N at 1.80, N at 1.86, N at 1.86, N at 1.93 Å", "the_host_cells_atoms_by_number_of_bonds_in_r2scan": {"Al": {"3": 3, "4": 49, "5": 2}, "N": {"3": 2, "4": 51, "5": 1}}, "structure_before_relaxing_made_from_the_r2scan_host": {"lattice_angstrom": [[10.972, -0.127, -0.09], [-0.129, 10.337, -0.141], [-0.092, -0.14, 10.443]], "positions_angstrom": {"Al1": [5.47, 5.63, 4.34], "Al2": [7.01, 1.34, 4.86], "Al3": [6.74, 2.03, 1.72], "Al4": [10.19, 6.32, 4.29], "Al5": [3.84, 8.6, 9.27], "Al6": [10.75, 4.83, 9.37], "Al7": [0.8, 8.57, 9.4], "Al8": [9.38, 4.44, 1.67], "Al9": [1.65, 6.93, 5.14], "Al10": [2.84, 5.23, 2.66], "Al11": [7.99, 4.62, 7.83], "Al12": [0.64, 9.15, 3.95], "Al13": [5.4, 4.92, 1.94], "Al14": [9.89, 7.21, 7.39], "Al15": [7.62, 1.52, 7.86], "Al16": [5.3, 0.27, 7.46], "Al17": [8.82, 9.22, 3.79], "Al18": [3.38, 9.88, 4.87], "Al19": [5.1, 5.78, 8.97], "Al20": [0.51, 3.76, 3.93], "Al21": [2.85, 6.71, 0.05], "Al22": [0.71, 2.56, 0.64], "Al23": [5.67, 0.58, 10.02], "Al24": [2.01, 1.23, 3.03], "Al25": [10.78, 9.93, 0.9], "Al26": [3.81, 2.55, 0.87], "Al27": [4.61, 7.52, 6.63], "Al28": [10.83, 4.55, 6.49], "Al29": [7.0, 8.49, 8.48], "Al30": [8.34, 4.03, 4.35], "Al31": [1.98, 2.13, 6.27], "Al32": [9.34, 7.15, -0.18], "Al33": [4.79, 7.89, 2.25], "Al34": [5.08, 0.34, 2.57], "Al35": [6.36, 3.67, 9.68], "Al36": [7.57, 9.3, 1.2], "Al37": [2.52, 3.76, 8.76], "Al38": [2.58, 9.75, 1.14], "Al39": [0.64, 7.19, 1.79], "Al40": [4.37, 2.76, 3.86], "Al41": [7.81, 6.54, 2.83], "Al42": [3.14, 4.66, 5.68], "Al43": [10.6, 0.41, 8.47], "Al44": [9.1, 2.41, 10.29], "Al45": [0.74, 9.64, 6.51], "Al46": [8.67, 9.6, 6.28], "Al47": [2.26, 6.15, 7.94], "Al48": [7.73, 6.75, 5.73], "Al49": [2.4, 0.83, 9.16], "Al50": [5.85, 8.85, 4.79], "Al51": [9.99, 1.54, 5.62], "Al52": [9.47, 1.6, 2.7], "Al53": [5.18, 3.38, 6.76], "N54": [8.71, 6.1, 1.23], "N55": [3.77, 8.3, 0.71], "N56": [3.51, 0.99, 1.84], "N57": [4.13, 0.13, 9.01], "N58": [1.88, 8.89, 5.3], "N59": [8.19, 7.98, 7.05], "N60": [5.94, 7.04, 5.39], "N61": [6.19, 1.79, 6.59], "N62": [10.28, 0.98, 10.23], "N63": [6.8, 0.02, 8.61], "N64": [6.06, 4.54, 7.99], "N65": [1.33, 0.89, 7.56], "N66": [0.32, 3.02, 5.7], "N67": [9.24, 0.91, 7.22], "N68": [8.5, 4.9, 6.07], "N69": [7.76, 8.08, 10.09], "N70": [6.0, 5.39, 0.2], "N71": [1.4, 10.07, 10.19], "N72": [8.68, 7.36, 4.2], "N73": [1.93, 4.93, 4.28], "N74": [0.96, 4.72, 8.14], "N75": [0.52, 7.38, 3.55], "N76": [1.17, 9.91, 2.4], "N77": [2.24, 7.64, 8.94], "N78": [10.5, 3.85, 0.26], "N79": [7.4, 9.87, 4.85], "N80": [2.93, 1.44, 4.68], "N81": [0.0, 6.48, 6.11], "N82": [4.41, 6.22, 2.89], "N83": [2.27, 2.5, 10.09], "N84": [6.92, 4.95, 3.31], "N85": [10.84, 8.04, 0.34], "N86": [8.68, 2.14, 4.41], "N87": [3.38, 5.31, 9.24], "N88": [8.44, 2.71, 1.56], "N89": [4.63, 9.35, 6.15], "N90": [3.94, 3.73, 2.26], "N91": [9.92, 4.64, 3.47], "N92": [5.26, 7.59, 8.43], "N93": [9.4, 5.9, 8.72], "N94": [4.79, 4.11, 5.09], "N95": [5.9, 1.79, 3.42], "N96": [3.23, 3.27, 7.09], "N97": [8.01, 3.02, 8.94], "N98": [3.1, 6.41, 6.32], "N99": [10.26, 9.9, 5.0], "N100": [9.12, 10.03, 2.12], "N101": [0.51, 2.34, 2.6], "N102": [4.54, 9.26, 3.49], "N103": [6.39, 0.22, 1.23], "N104": [1.79, 5.93, 1.28], "N105": [6.67, 7.82, 2.07], "N106": [5.6, 2.51, 0.18], "N107": [10.71, 8.84, 7.85], "Te108": [7.05, 6.81, 0.55]}}, "gap_in_hse06_ev": 3.72, "gap_in_r2scan_ev": 2.96, "levels": [{"charges": "+3/+2", "above_valence_edge_in_hse06_ev": 0.46, "below_conduction_edge_in_hse06_ev": 3.27, "above_valence_edge_in_r2scan_ev": -0.26}, {"charges": "+2/+1", "above_valence_edge_in_hse06_ev": 0.39, "below_conduction_edge_in_hse06_ev": 3.33, "above_valence_edge_in_r2scan_ev": -0.16}, {"charges": "+1/0", "above_valence_edge_in_hse06_ev": 2.16, "below_conduction_edge_in_hse06_ev": 1.57, "above_valence_edge_in_r2scan_ev": 1.48}, {"charges": "+3/+1", "above_valence_edge_in_hse06_ev": 0.43, "below_conduction_edge_in_hse06_ev": 3.3, "above_valence_edge_in_r2scan_ev": -0.21}], "vertical_levels": [{"from_charge": "+3", "to_charge": "+2", "above_valence_edge_in_hse06_ev": 2.88, "below_conduction_edge_in_hse06_ev": 0.84}, {"from_charge": "+2", "to_charge": "+3", "above_valence_edge_in_hse06_ev": -0.93, "below_conduction_edge_in_hse06_ev": 4.66, "notes_on_hse06": ["Here it lies within the valence band."]}, {"from_charge": "+2", "to_charge": "+1", "above_valence_edge_in_hse06_ev": 1.43, "below_conduction_edge_in_hse06_ev": 2.29}, {"from_charge": "+1", "to_charge": "0", "above_valence_edge_in_hse06_ev": 3.31, "below_conduction_edge_in_hse06_ev": 0.41}, {"from_charge": "0", "to_charge": "+1", "above_valence_edge_in_hse06_ev": 0.95, "below_conduction_edge_in_hse06_ev": 2.77}], "u_by_charge_in_hse06_ev": {"+1": 1.76}, "states_in_hse06": [{"charge": "+3", "unpaired_electrons": 0, "lowest_of_the_charges_tried_at_fermi_levels": "below 0.43 eV", "formation_energy_in_r2scan_ev": 6.31, "correction_included_in_hse06_ev": 2.28, "bonds_of_the_added_Te": "N at 1.99, N at 2.00, N at 2.01, Al at 2.92 Å", "new_bonds_between_anions": ["N54–N70 at 1.50 Å"], "other_minima": [{"uncorrected_energy_over_this_in_hse06_ev": 0.16, "unpaired_electrons": 0}, {"uncorrected_energy_over_this_in_hse06_ev": 0.43, "unpaired_electrons": 2, "carriers": "some trapped elsewhere in the film"}], "unpaired_electrons_tried_in_either_method": [0, 2], "starts": {"HSE06": 3, "r²SCAN": 14}, "largest_force_ev_per_angstrom": 0.024, "relaxed_positions_of_atoms_that_moved_over_0.15_angstrom": {"Al8": [9.43, 4.28, 1.71], "Al13": [5.55, 4.71, 2.15], "Al19": [4.81, 5.83, 8.27], "Al27": [4.51, 7.7, 6.51], "Al29": [6.96, 8.56, 8.32], "Al32": [9.14, 7.01, -0.17], "Al33": [4.66, 7.91, 2.37], "N54": [8.38, 5.74, 1.12], "N69": [7.58, 8.03, 10.05], "N70": [7.05, 5.28, 0.6], "N85": [10.65, 7.94, 0.37], "N92": [5.18, 7.68, 8.29], "N98": [3.2, 6.35, 6.45], "Te108": [6.15, 7.05, 0.23]}}, {"charge": "+2", "unpaired_electrons": 1, "carriers": "on or beside the defect", "formation_energy_in_r2scan_ev": 6.05, "correction_included_in_hse06_ev": 1.22, "bonds_of_the_added_Te": "N at 1.96, N at 1.96, N at 2.00, N at 2.09 Å", "atoms_with_most_spin": [{"atom": "N69", "spin": 0.34, "from_the_added_atom_angstrom": 2.1, "bonds": "Al at 1.88, Al at 1.91, Al at 1.91, Te at 2.09 Å"}, {"atom": "N70", "spin": 0.26, "from_the_added_atom_angstrom": 2.0, "bonds": "Al at 1.88, Al at 1.93, Te at 1.96, Al at 2.16 Å"}, {"atom": "Te108", "spin": 0.23}], "other_minima": [{"uncorrected_energy_over_this_in_hse06_ev": 1.38, "unpaired_electrons": 1}], "unpaired_electrons_tried_in_either_method": [1], "starts": {"HSE06": 2, "r²SCAN": 27}, "largest_force_ev_per_angstrom": 0.013, "relaxed_positions_of_atoms_that_moved_over_0.15_angstrom": {"Al13": [5.35, 4.81, 2.07], "Al19": [5.01, 5.73, 8.83], "Al32": [9.48, 7.21, -0.21], "Al39": [0.78, 7.28, 1.83], "N69": [7.95, 8.28, 10.05], "N70": [5.84, 5.16, 0.29], "N105": [6.65, 7.77, 1.92], "Te108": [6.98, 6.75, 0.28]}}, {"charge": "+1", "unpaired_electrons": 0, "carriers": "on or beside the defect", "lowest_of_the_charges_tried_at_fermi_levels": "above 0.43 eV and below 2.16 eV", "formation_energy_in_r2scan_ev": 5.9, "correction_included_in_hse06_ev": 0.44, "bonds_of_the_added_Te": "N at 1.93, N at 2.00, N at 2.02, Al at 2.84 Å", "other_minima": [{"uncorrected_energy_over_this_in_hse06_ev": 0.2, "unpaired_electrons": 0}], "unpaired_electrons_tried_in_either_method": [0, 2], "starts": {"HSE06": 2, "r²SCAN": 21}, "largest_force_ev_per_angstrom": 0.014, "relaxed_positions_of_atoms_that_moved_over_0.15_angstrom": {"Al13": [5.52, 4.75, 2.11], "Al19": [4.84, 5.84, 8.38], "Al27": [4.5, 7.68, 6.51], "Al33": [4.65, 7.9, 2.34], "Al39": [0.22, 6.97, 1.76], "Al41": [7.9, 6.48, 2.72], "N54": [9.27, 6.18, 1.46], "N69": [7.62, 8.01, 10.07], "N70": [6.59, 5.09, 0.59], "N92": [5.17, 7.68, 8.28], "Te108": [6.21, 6.96, 0.28]}}, {"charge": "0", "unpaired_electrons": 1, "carriers": "on or beside the defect", "lowest_of_the_charges_tried_at_fermi_levels": "above 2.16 eV", "formation_energy_in_r2scan_ev": 7.38, "bonds_of_the_added_Te": "N at 1.97, N at 2.04, N at 2.22, Al at 2.65 Å", "atoms_with_most_spin": [{"atom": "Te108", "spin": 0.4}, {"atom": "N69", "spin": 0.21, "from_the_added_atom_angstrom": 2.2, "bonds": "Al at 1.86, Al at 1.86, Al at 1.87, Te at 2.22 Å"}, {"atom": "N70", "spin": 0.13, "from_the_added_atom_angstrom": 2.0, "bonds": "Al at 1.80, Al at 1.83, Te at 1.97 Å"}], "unpaired_electrons_tried_in_either_method": [1], "starts": {"HSE06": 1, "r²SCAN": 18}, "largest_force_ev_per_angstrom": 0.013, "relaxed_positions_of_atoms_that_moved_over_0.15_angstrom": {"Al13": [5.47, 4.73, 2.19], "Al19": [4.95, 5.89, 8.54], "Al27": [4.51, 7.67, 6.53], "Al39": [0.24, 6.95, 1.76], "Al41": [7.91, 6.48, 2.74], "N54": [9.27, 6.19, 1.45], "N69": [7.79, 8.24, 10.04], "N70": [6.5, 4.85, 0.72], "N84": [6.99, 5.0, 3.5], "N92": [5.18, 7.72, 8.27], "N105": [6.7, 7.72, 1.96], "Te108": [6.5, 6.74, 0.18]}}]}